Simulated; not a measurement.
{"formula": "Tm2Al3Si2", "space_group": "C2/m", "property": "orbital make-up of the electronic states", "method": {"name": "r²SCAN, with Löwdin's projections of the states", "program": "our DFT code", "known_error": "In our tests on 61 crystals, our DFT code and VASP agreed within 0.05 eV on a centre and 1 point on a share nine times in ten, but another choice of orbitals often changes a share by 10 to 60% of itself, and typically moves a centre by 0.1 eV, or by 0.3 for an early metal's d and 0.7 for a metal's p."}, "notes": ["Our DFT code projects the states on free atoms' orbitals, made orthogonal by Löwdin's method, and our own script averages over energy, so counts and shares are approximate.", "A shell's centre is the mean energy of the middle 80% of its filled states, over all its element's atoms, and its marks are the means around their 10% and 90% points. Its count includes its share of the bonds, so a formally empty shell has one too.", "Energies are from the Fermi level, and states are counted down to −17 eV. A shell may have gaps between its marks, so its centre is a mean and needn't be a level. Weight in a distant band can pull a mark far out, and the centre too.", "Densities of states are of both spins, and are converged to about 5%, except beside narrow peaks and in dips. Those at the Fermi level are averaged over about 0.1 eV, so beside a steep edge they take in its tail.", "The rest of the states lies in shells that aren't named, such as most elements' outer s, or in no orbital, as between the atoms. Most metals' empty p shells aren't projected on, so their neighbours' counts and shares take in part of that weight.", "The d shell of Tm is wide enough to take in part of the neighbours' states, so its weight in the filled states and at the Fermi level can be too high.", "The remaining notes are on the crystal's structure and ground state.", "Tm is calculated as trivalent, with its 4f electrons held in the core, so their moment and levels are left out. Its PAW file is pslibrary's, regenerated with an added f projector that was set by agreement with VASP."], "structure": {"cell": {"a": 10, "b": 3.994, "c": 6.53, "beta": 100.5}, "sites": [["Tm", "4i", 0.3807, 0, 0.6774], ["Al", "2a", 0, 0, 0], ["Al", "4i", 0.306, 0, 0.1321], ["Si", "4i", 0.0934, 0, 0.6396]], "relaxed_in": "r²SCAN", "starting_structure": "a measured one from the Crystallography Open Database"}, "values": {"filled_shells": {"Tm 5d": {"electrons_per_atom": 2.5, "centre_eV": -2.63, "lower_mark_eV": -7.3, "upper_mark_eV": -0.5}, "Al 3p": {"electrons_per_atom": 2.0, "centre_eV": -3.86, "lower_mark_eV": -8.8, "upper_mark_eV": -1.0}, "Si 3p": {"electrons_per_atom": 2.9, "centre_eV": -3.73, "lower_mark_eV": -7.4, "upper_mark_eV": -1.2}}, "states_at_the_fermi_level_per_eV_per_atom": 0.26, "mean_states_per_eV_per_atom_in_ranges_from_the_fermi_level": {"−1.5 to 0 eV": 0.39, "−0.3 to 0 eV": 0.31, "0 to 0.3 eV": 0.23, "0 to 1.5 eV": 0.35}, "shares_at_the_fermi_level_percent": {"Tm 5d": 45, "Al 3p": 26, "Si 3p": 15, "the rest": 14}, "states_at_the_fermi_level_per_eV_per_atom_of_its_element": {"Tm 5d": 0.42, "Al 3p": 0.16, "Si 3p": 0.14}}, "ground_state": {"method": "r²SCAN", "program": "our DFT code", "energy_above_hull_meV_per_atom": 0, "magnetic_order_without_4f_moments": "none"}, "notes_on_the_results": {"notes": ["Within 1.5 eV of the Fermi level the density of states, per eV and atom and averaged over about 0.1 eV, is highest (0.62) at the upper end of that range. Within 1.5 eV of the Fermi level it is lowest (0.20) at +0.60 eV."]}, "run_times": {"this_property": ["Our DFT code, r²SCAN single point with density of states (7 atoms, 600 k-points, 3,240-point k-mesh for the density of states): 21 s on 16 vCPUs (AMD EPYC)."]}}